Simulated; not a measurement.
{"formula": "Ba2HfTiO6", "space_group": "P4mm", "property": "point defect", "of": {"defect": "K on Ba's site"}, "method": {"name": "DD-RSH-CAM supercell at one k-point, with the atoms held where r²SCAN left them after a search in PBEsol, and corrected for its size", "program": "VASP 6.6.1, with our DFT code for the band gap and the permittivities, and pydefect 0.10.1 for the correction", "known_error": "Four deep acceptors' levels were 0.4 to 1.2 eV deeper than measured."}, "notes": ["Charges from +1 to −1 were calculated, in a supercell of 80 atoms whose images lie 11.5 Å apart. There, at one mean-value k-point, away from Γ, VASP relaxed nine defect structures with PBEsol, and then, with r²SCAN, the best at each charge that the defect held. A relaxation stops, often at its first step in the second functional, once it is predicted to gain under 4 meV more in the first or 8 meV in the second, and that gain is counted. One that runs out of steps may have up to 50 meV left. The size correction (after Kumagai and Oba) uses a static permittivity of 24 to 56 by axis.", "VASP then ran DD-RSH-CAM on three of the defect's structures and on the perfect cell, with the atoms held. Those are the states that were stable in r²SCAN or might become so, and the hybrid hasn't tested any other charge. The valence-band top is the perfect cell's highest level, moved by r²SCAN's step from its k-point to the true top, and the gap of 5.2 eV is DD-RSH-CAM's by our DFT code. These values leave out spin–orbit coupling, which hardly changes the ground state's gap. DD-RSH-CAM's share of exact exchange falls from 100% at short range to 21% at long range, which is the inverse of the crystal's electronic permittivity, and is half way between at 0.3 Å. Where a band edge is made of d levels whose shell isn't full, DD-RSH-CAM's gap can be far too wide: by 1 to 3 eV in the monoxides from MnO to NiO (Liu et al., 2020, J. Phys.: Condens. Matter 32, 015502). In our tests it is 0.7 eV too wide in TiO₂, whose shell is empty, and in LiCoO₂, whose cobalt has no moment, it is 6.5 eV where HSE06 gives 4.2.", "This K has no valence electron left to give once the defect's charge is −1, so at +1 the further holes are on the host's atoms. Only the nearest neighbours are listed, so longer bonds may be left out.", "The remaining notes are on the crystal's structure and ground state.", "The gap in r²SCAN is typically 20 to 30% too narrow, by our tests."], "caution": "Some of these results are doubtful; see the notes after them.", "structure": {"cell": {"a": 5.75, "c": 4.173}, "sites": [["Ba", "2c", 0.5, 0, 0], ["Hf", "1a", 0, 0, 0.4912], ["Ti", "1b", 0.5, 0.5, 0.529], ["O", "1a", 0, 0, 0.9874], ["O", "1b", 0.5, 0.5, 0.9613], ["O", "4d", 0.257, 0.257, 0.4826]], "relaxed_in": "r²SCAN", "starting_structure": "a calculated one, made by putting other elements into a structure from the Materials Project or the Crystallography Open Database and relaxing it with the learned potential PET-OMat"}, "values": {"host_band_gap_eV": 5.23, "stable_charges": null, "transition_levels": [{"charges": "+1/0", "above_valence_band_eV": null, "below_conduction_band_eV": null}, {"charges": "0/-1", "above_valence_band_eV": null, "below_conduction_band_eV": null}]}, "ground_state": {"method": "r²SCAN", "program": "our DFT code", "energy_above_hull_meV_per_atom": 2, "magnetic_order": "none"}, "notes_on_the_results": {"notes": ["The study in r²SCAN has these doubts. A hole traps itself beside it by 0.35 eV, and in the perfect crystal by 0.26 eV, so the defect hardly binds it, and the energy and levels at a charge of 0 aren't counted. The hybrid ran only on its structures, so a level beside a charge of 0 isn't settled here either.", "As the Fermi level rises through the gap, the defect's charge seems to go from +1 to 0, then −1. (+1/0) isn't settled, and came out 0.86 eV above the valence-band top and 4.37 eV below the conduction-band bottom. (0/−1) isn't settled, and came out 1.16 eV above the valence-band top and 4.07 eV below the conduction-band bottom.", "Counting from the valence-band top, the study from r²SCAN's energies, in HSE06's gap of 4.1 eV, has (0/−1) at 0.35 eV. That puts (0/−1) 3.71 eV below HSE06's conduction-band bottom. That study's energy at a charge of 0 isn't plain r²SCAN's, whose self-interaction tends to spread a carrier. The trapped hole's energy is taken from its orbital, as calculated in the same structure without that carrier. Not all of that study's levels are settled.", "At a charge of −1, it has 12 O at 2.90 to 3.01 Å, 2 Ti at 3.46 Å and 3 Hf at 3.50 to 3.54 Å, where Ba had 12 O at 2.86 to 2.97 Å, 2 Ti at 3.48 Å and 3 Hf at 3.53 to 3.57 Å. At a charge of 0, with one unpaired electron and 75% of the atoms' spin on one O, it has 12 O at 2.88 to 3.02 Å, 2 Ti at 3.43 to 3.61 Å and 2 Hf at 3.50 Å, where Ba had 12 O at 2.86 to 2.97 Å, 2 Ti at 3.48 Å and 2 Hf at 3.53 Å. At a charge of +1, it has 12 O at 2.64 to 3.10 Å and 2 Ti at 3.30 to 3.48 Å, where Ba had 12 O at 2.86 to 2.97 Å and 2 Ti at 3.48 Å, and two O have formed a bond of 1.53 Å.", "At a charge of 0, DD-RSH-CAM leaves a force of 1.3 eV/Å, net of any in the perfect cell, on an atom, so that state might gain up to some tenths of an eV by relaxing. With self-interaction taken out, the study in r²SCAN traps a hole 0.35 eV from the valence-band top, at a charge of 0. Methods can differ by half an eV or more on such a carrier, even on one structure.", "No starting structure put a second hole into the first one's distortion, so a state with two may lie lower than any here, which would deepen its level or add one."]}, "run_times": {"this_property": ["Our DFT code, r²SCAN DFPT permittivity and Born charges with their ground state (10 atoms, 175 k-points, further k-points of its own for the field's response): 14 s on 16 vCPUs (AMD EPYC).", "Our DFT code, RPA@r²SCAN dielectric matrix at one q-point with its ground state (10 atoms, 4 k-points, 1,238 empty bands, 150 eV screening cutoff): 19 s on 16 vCPUs (Intel Xeon).", "Our DFT code, DD-RSH-CAM single point (10 atoms, 64 k-points): 18 s on 16 vCPUs (AMD EPYC).", "Our DFT code, DD-RSH-CAM's screened stand-in single point with band energies (10 atoms, 64 k-points, bands at 1 k-point): 32 s on 16 vCPUs (AMD EPYC).", "Our DFT code, r²SCAN single point (10 atoms, 72 k-points): 6 s on 4 vCPUs (AMD EPYC 9R45).", "Our DFT code, HSE06 single point with band energies (10 atoms, 64 k-points, bands at 1 k-point): 40 s on 16 vCPUs (AMD EPYC).", "Our DFT code, r²SCAN single point with band energies (10 atoms, 175 k-points, bands at 4 k-points): 6 s on 4 vCPUs (AMD EPYC 9R45).", "Our DFT code, r²SCAN DFPT Γ-point phonons, permittivity and Born charges with their ground state (10 atoms, 175 k-points, further k-points of its own for the field's response): 68 s on 4 vCPUs (AMD EPYC 9R45).", "pydefect, finite-size charge corrections, 19 runs: 2 to 4 s each on 4 vCPUs (AMD EPYC), summing to 41 s.", "Its runs, timed or not, include those on the perfect crystal, and the semilocal search for the defect's structures."]}}